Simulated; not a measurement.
{"formula": "CuPtF6", "space_group": "P-1", "property": "effective masses", "method": {"name": "r²SCAN without spin–orbit coupling or phonons, as the bare bands' conductivity masses, averaged over each edge's carriers at 300 K", "program": "The DFT code and BoltzTraP2 26.3.1"}, "notes": ["A carrier's mass is the harmonic mean over directions.", "The distance to the next band is the least at one k-point, among the states within 0.1 eV of the edge.", "A density-of-states mass is that of one band with both spins which would hold as many carriers.", "Spin–orbit coupling on its heavy atoms can change the masses markedly.", "The moments are held in their order, which a real crystal may have lost at 300 K. Another order, even of nearly the same energy, can halve or double a heavy mass.", "Values are capped at 50 mₑ. A heavier mass is only rough, and the interpolation's noise can make it far too light.", "Coordinates of k are in the reciprocal axes of the conventional cell.", "The remaining notes are on the crystal's structure and ground state.", "r²SCAN can choose the wrong magnetic order, or give one to a crystal that really has none."], "caution": "Some of these results are doubtful; see the notes after them.", "structure": {"cell": {"a": 4.906, "b": 4.918, "c": 9.628, "alpha": 75.64, "beta": 75.81, "gamma": 60.55}, "sites": [["Cu", "1a", 0, 0, 0], ["Cu", "1h", 0.5, 0.5, 0.5], ["Pt", "2i", 0.218, 0.2758, 0.2499], ["F", "2i", 0.0519, 0.7015, 0.8749], ["F", "2i", 0.1518, 0.4519, 0.6245], ["F", "2i", 0.1934, 0.911, 0.3706], ["F", "2i", 0.2527, 0.647, 0.1261], ["F", "2i", 0.4183, 0.9924, 0.8714], ["F", "2i", 0.4983, 0.2439, 0.3734]], "relaxed_in": "r²SCAN", "starting_structure": "a calculated one from the Alexandria database"}, "values": {"electron_mass_mₑ": 12, "electron_masses_by_direction_mₑ": {"at 9° from [011]": 7.1, "at 23° from [11−1]": 15, "at 8° from [1−10]": 23}, "electron_density_of_states_mass_mₑ": 13, "effective_density_of_conduction_states_at_300_K_per_cm3": 1.2e+21, "conduction_bottom_at": "near k = (−0.31, 0.13, 0.03)", "distance_to_the_next_conduction_band_of_its_spin_eV": 0.0, "distance_to_the_conduction_bottom_of_the_other_spin_eV": 1.29, "hole_mass_mₑ": 35, "hole_masses_by_direction_mₑ": {"at 17° from the normal to the ac plane": 24, "at 14° from a": 36, "at 18° from c": "over 50"}, "hole_density_of_states_mass_mₑ": 13, "effective_density_of_valence_states_at_300_K_per_cm3": 1.2e+21, "valence_top_at": "near k = (0.15, 0.15, −0.39)", "distance_to_the_next_valence_band_of_its_spin_eV": 0.0, "distance_to_the_valence_top_of_the_other_spin_eV": 0.47}, "ground_state": {"method": "r²SCAN", "program": "dft", "energy_above_hull_meV_per_atom": 0, "magnetic_order": "ferromagnetic", "kind_of_order_is_decided_in_this_method": false}, "notes_on_the_results": {"notes": ["Holes, whose edge lies at a point near k = (0.15, 0.15, −0.39): 24.3 mₑ at 17° from the normal to the ac plane, 35.7 at 14° from a and 57 at 18° from c, with a harmonic mean of 34.6. Their density-of-states mass, that of one band with both spins which would hold as many carriers as all their valleys do, is 13.0 mₑ. At the edge's own wavevector, the next band of its spin lies 0.10 eV lower. Among the states within 0.1 eV of the edge, that vertical distance falls to zero. The other spin's edge lies about 0.47 eV lower.", "HSE06 puts the conduction bottom near k = (0.21, 0.2, 0.55), so the electrons' masses may differ from these.", "HSE06 puts the valence top near k = (0.21, 0.2, 0.55), so the holes' masses may differ from these.", "The gap of these bands, 0.83 eV, is well under HSE06's, 3.54, but HSE06 can overstate the gaps of such compounds, so either may be the nearer.", "The remaining notes are on the crystal's structure and ground state.", "The starting structure has space group R-3 with 8 atoms in the primitive cell.", "The magnetic order is undecided, since an order that lay near or below parallel spins in rougher runs has no final run on this structure.", "Without a U, the gap in r²SCAN of a compound with moments on an open d shell can be several times too narrow.", "The search for the ground state also went on from the structure and moments of another calculation of this crystal, which had ended lower than its usual starts, and whose times aren't counted here. That calculation began from the measured structure."], "on_the_method": {"known_error": "We have no test on magnets or on bands as narrow as its electrons' and holes', whose masses depend strongly on the functional, and whose real carriers often hop as small polarons."}}, "run_times": {"this_property": ["r²SCAN single point with band energies, 3 runs (16 atoms, 224 k-points, spin-polarised): from 73 s (bands at 14 k-points) to 2.3 min (bands at 163 k-points) on 4 vCPUs (Intel Xeon), summing to 5.4 min.", "r²SCAN single point with band energies, 3 runs (16 atoms, 224 k-points, spin-polarised): from 37 s (bands at 320 k-points) to 2.0 min (bands at 308 k-points) on 16 vCPUs (Intel Xeon), summing to 4.2 min.", "BoltzTraP2, band interpolation and Boltzmann transport (16 atoms, 6 bands, 445 irreducible k-points): 17 s on 4 vCPUs (Intel Xeon).", "Together these used 89 vCPU-minutes."]}}